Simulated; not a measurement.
{"formula": "GaN", "space_group": "P6_3mc", "property": "the gap and the moments in a hybrid functional", "method": {"name": "a hybrid functional, starting from the crystal as relaxed in r²SCAN", "program": "dft", "settings": {"hybrid": "r2SCANh"}, "run_in": "r²SCANh", "as_run": ["The DFT code calculated the crystal as relaxed in r²SCAN, with no atom moved, in r²SCANh, which has 10% exact exchange at every range, with the rest of exchange and correlation from r²SCAN."], "in_general": "Bands and any moments are made self-consistent in the hybrid from the ground state's magnetic order, with atoms held and without spin–orbit coupling. The less a crystal screens, the more exact exchange it needs. In our tests against 125 nonmagnetic solids' measured gaps, HSE06 was mostly nearer where PBE0 gave under 5 eV, which averaged 0.5 too wide. PBE0 was nearer above. Beyond 6.5 eV both fell short. The DFT code gives the levels and the moments, and our own scripts find the band edges among them."}, "notes": ["The DFT code calculated the crystal as relaxed in r²SCAN, with no atom moved, in r²SCANh, which has 10% exact exchange at every range, with the rest of exchange and correlation from r²SCAN."], "values": {"band_gap_by_r²SCANh_in_eV": 3.07}, "structure": {"cell": {"a": 3.183, "c": 5.183}, "sites": [["Ga", "2b", "1/3", "2/3", 0], ["N", "2b", "1/3", "2/3", 0.3769]], "relaxed_in": "r²SCAN", "starting_structure": "a calculated one from the Materials Project"}, "notes_on_the_results": {"notes": ["Band gap (r²SCANh): 3.07 eV, direct, at Γ. r²SCAN's own gap is 2.35 eV, and direct."]}, "run_times": {"this_calculation": ["r²SCANh single point (4 atoms, 245 k-points): 5 s on 16 vCPUs (Intel Xeon)."]}}